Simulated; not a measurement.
{"formula": "Cs3LiU2Se6", "space_group": "C2/m", "property": "electric field gradients and quadrupole couplings", "method": {"name": "r²SCAN+rVV10", "program": "dft", "known_error": "In our tests on 74 crystals, none a known magnet or with a U, 83 quadrupole couplings lay typically 10% from the measured ones, but small ones can be far off, and in four salts with nearly degenerate d orbitals Fe's Mössbauer splittings were mostly 1.6 to 3 times too large."}, "notes": ["The gradients are for atoms at rest. Vzz is the tensor's principal value of largest size. A coupling is the size of eQVzz/h, for the isotope's tabulated quadrupole moment Q (Stone, IAEA, INDC(NDS)-0833, 2021). A site's number counts its element's sites in the structure's order.", "Spin–orbit coupling is left out, which can move the gradients at and beside U. In our tests it moved some heavy elements' by next to nothing, and Bi's in Bi₂Se₃ by over half.", "The gradients are those of the magnetic state, whose order, uneven filling of the orbitals or slight distortion can give a site a gradient or an asymmetry that the structure's symmetry forbids. Where it makes a site's atoms differ, the largest is given. An NQR line leaves out the hyperfine field of that order, which would split it.", "The remaining notes are on the crystal's structure and ground state.", "A partly filled 5f shell has several states in r²SCAN, and a calculation can end in one that is up to 0.1 eV per atom above the lowest, with another gap and another ranking of the magnetic orders.", "The ground state's moments on uranium are the spins alone, without the orbital moments that spin–orbit coupling brings. The real moments on uranium, and their order, may be quite different, or they may vanish.", "r²SCAN puts the filled 5f levels of uranium too high and the empty ones too low, which can close a gap, and then makes its magnetic order unreliable.", "The ground state's two gaps alone don't show whether spin–orbit coupling has inverted the bands.", "r²SCAN+rVV10 can give a metal moments that are too large, or that the real one lacks, and can choose the wrong order."], "caution": "Some of these results are doubtful; see the notes after them.", "values": {"sites": {"Cs1": {"Vzz_1e21_V_per_m2": -15.5, "asymmetry": 0.11, "isotope": "133Cs", "quadrupole_coupling_size_MHz": 1.28, "highest_NQR_line_MHz": 0.275}, "Cs2": {"Vzz_1e21_V_per_m2": -15.3, "asymmetry": 0.03, "isotope": "133Cs", "quadrupole_coupling_size_MHz": 1.27, "highest_NQR_line_MHz": 0.272}, "Li": {"Vzz_1e21_V_per_m2": 0.03}, "U": {"Vzz_1e21_V_per_m2": null}, "Se1": {"Vzz_1e21_V_per_m2": -1.43, "asymmetry": 0.02}, "Se2": {"Vzz_1e21_V_per_m2": -0.87, "asymmetry": 0.3}}}, "structure": {"cell": {"a": 7.334, "b": 12.727, "c": 8.623, "beta": 106.22}, "sites": [["Cs", "2a", 0, 0, 0], ["Cs", "4g", 0, 0.3424, 0], ["Li", "2d", 0, 0.5, 0.5], ["U", "4h", 0, 0.167, 0.5], ["Se", "4i", 0.2152, 0, 0.6813], ["Se", "8j", 0.2368, 0.3249, 0.6881]], "relaxed_in": "r²SCAN+rVV10", "starting_structure": "a calculated one from the Alexandria database"}, "ground_state": {"method": "r²SCAN+rVV10", "program": "dft", "energy_above_hull_meV_per_atom": 11, "magnetic_order": "ferromagnetic", "kind_of_order_is_decided_in_this_method": false}, "notes_on_the_results": {"notes": ["In 10²¹ V/m², Vzz comes out as +3.05 (asymmetry 0.51) at U. That isn't given as a value, since the f shell may be partly filled, and this calculation can't be relied on for which of its orbitals are filled.", "At Cs1, Cs2, Se1 and Se2, a coarser mesh of k-points may change the gradient by up to a quarter, or by 0.04 × 10²¹ V/m² where it is small.", "At Li the asymmetry comes out as 0.53, with Vzz at 70° to its shortest bond (to Se), and 7Li's coupling and highest NQR line as 0.028 and 0.015 MHz. Only Vzz is given as a value, and it shows only that the gradient is near zero, since in a metal so small a one may be mostly the k-mesh's noise.", "The remaining notes are on the crystal's structure and ground state.", "The magnetic order is undecided, since the states that were compared may fill their orbitals differently.", "The gap depends on the magnetic order: on the k-points of the final runs in r²SCAN+rVV10, an order with opposed spins at +15.2 meV per U has a gap of about 0.4 eV, where the given order has none.", "The ground state's bands, in r²SCAN+rVV10, touch or overlap only slightly, and that functional can close a real gap."]}, "run_times": {"this_property": ["r²SCAN+rVV10 single point with electric field gradients, 2 runs (12 atoms, spin-polarised): 1.9 min (245 k-points) and 2.8 min (567 k-points) on 16 vCPUs (Intel Xeon)."]}}